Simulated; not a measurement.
{"formula": "Tb2CuGe4O12", "space_group": "P-1", "property": "Bader charges", "method": {"name": "r²SCAN+U (U = 3 eV on Cu), with Bader's analysis of the density", "program": "our DFT code", "known_error": "In our tests on ten compounds of lanthanides with 4f in the core, our DFT code's charge on the lanthanide was 0.03 to 0.08 e higher than VASP's, and no other element's differed by more."}, "notes": ["Sites are numbered by element in the order of the structure's list, and are given only where an element's atoms differ by 0.05 e or more.", "A Bader charge is not an oxidation state: in a salt it's usually smaller, and in an alloy it also counts how the atoms share the space.", "Our own script averages the atoms' charges, and gives any maximum of the density on a bond between two like atoms of a non-metal or metalloid to those atoms.", "The remaining notes are on the crystal's structure and ground state.", "Tb is calculated as trivalent, with its 4f electrons held in the core, so their moment and levels are left out. Its PAW file is pslibrary's, regenerated with an added f projector that was set by agreement with VASP.", "Tb's filled 4f level can really lie above the anions' bands, and narrow the gap greatly.", "In our tests on ten oxides and oxychlorides of divalent Cu, the gap in r²SCAN with a U missed measured ones by 0.4 eV on average, and was from 1.0 too narrow to 0.4 too wide.", "r²SCAN+U can choose the wrong magnetic order, or give one to a crystal that really has none."], "caution": "The crystal's structure or ground state is in some doubt; see the notes after the results.", "values": {"mean_charges_e": {"Tb": 2.27, "Cu": 1.29, "Ge": 2.49, "O": -1.32}, "charges_of_unlike_sites_e": {"O1": -1.33, "O2": -1.35, "O3": -1.29, "O4": -1.3, "O5": -1.28, "O6": -1.34}, "mean_basin_volumes_Å3": {"Tb": 14.0, "Cu": 10.6, "Ge": 7.8, "O": 15.2}}, "structure": {"cell": {"a": 4.921, "b": 7.226, "c": 7.945, "alpha": 66.39, "beta": 87.16, "gamma": 77.47}, "sites": [["Tb", "2i", 0.0479, 0.7684, 0.4539], ["Cu", "1a", 0, 0, 0], ["Ge", "2i", 0.4211, 0.3819, 0.7958], ["Ge", "2i", 0.4612, 0.1671, 0.2216], ["O", "2i", 0.2201, 0.4215, 0.6071], ["O", "2i", 0.2296, 0.0653, 0.3876], ["O", "2i", 0.2472, 1.006, 0.7977], ["O", "2i", 0.2522, 0.7732, 0.1913], ["O", "2i", 0.2658, 0.3016, 0.0099], ["O", "2i", 0.4151, 0.6537, 0.7168]], "relaxed_in": "r²SCAN+U (U = 3 eV on Cu)", "starting_structure": "a measured one from the Crystallography Open Database"}, "ground_state": {"method": "r²SCAN+U", "program": "our DFT code", "energy_above_hull_meV_per_atom": 20, "magnetic_order_without_4f_moments": "ferromagnetic", "kind_of_order_is_decided_in_this_method": false}, "notes_on_the_results": {"notes": ["The remaining notes are on the crystal's structure and ground state.", "The magnetic order is undecided, since the lowest states are too close to rank with confidence.", "The gap depends on the order: in r²SCAN+U and on the same k-points, another state, with opposed spins and no net moment, has a gap that is 0.13 eV wider."]}, "run_times": {"this_property": ["Our DFT code, r²SCAN+U single point with Bader charges (19 atoms, 160 k-points, spin-polarised): 50 s on 16 vCPUs (AMD EPYC)."]}}